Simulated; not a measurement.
{"formula": "URuSn", "space_group": "P-62m", "property": "magnetic ground state among collinear orders", "method": {"name": "r²SCAN", "program": "dft", "known_error": "On compounds of Ce, Yb and the actinides in our tests, it told rightly whether a magnet has a net moment or is an antiferromagnet in 29 of 41, and gave moments to 30 of 43 that have no magnetic order."}, "notes": ["The moments are spins alone, and a site's is that within a sphere whose radius is about 0.4 of its atom's shortest bond.", "A label such as Ru1 counts that element's sites, in the structure's order.", "The values with spin–orbit coupling rest on a further run, with no atom moved and the spins started along c. All the others leave it out.", "A partly filled 5f shell has several states in r²SCAN, and a calculation can end in one that is up to 0.1 eV per atom above the lowest, with another gap and another ranking of the magnetic orders. In our tests, r²SCAN's volumes for metals with moments on uranium ran from 4% too small to 7% too large.", "The moments on uranium are the spins alone, without the orbital moment, which opposes the spin and is usually as large or larger. The real moments on uranium, and their order, may be quite different, and in many such metals they vanish.", "The fillings of the 5f orbitals in these states weren't compared, so some of the difference between them may not be a coupling of the spins.", "DFT can miss strong correlation in the 5f bands of uranium, so the real states at the Fermi level may be quite different.", "r²SCAN can give a metal moments that are too large, or that the real one lacks, and can choose the wrong order."], "caution": "Some of these results are doubtful; see the notes after them.", "values": {"magnetic_order": "antiferromagnetic", "kind_of_order_is_decided_in_this_method": true, "net_moment_μB_per_formula_unit": 0.0, "site_moments_μB": {"U": [2.0, -2.0, 1.95, -1.95], "Ru1": [0.24, -0.24]}, "with_spin_orbit": {"sizes_of_spin_moments_μB": {"U": 1.76, "Ru": {"from": 0.01, "to": 0.2}}}, "without_it_on_the_same_k_points": {"sizes_of_spin_moments_μB": {"U": 1.98, "Ru": {"from": 0.0, "to": 0.24}}}, "list_of_orders": [{"order": "the ground state's order (spins opposed in 2/3 of the U–U pairs at 3.79 Å, all at 4.04 Å, 2/3 at 5.36 Å and half at 7.32 Å)", "energy_meV_per_magnetic_atom": -32}, {"order": "spins opposed in 2/3 of the U–U pairs at 3.79 Å, all at 4.04 Å, 2/3 at 5.36 Å and 1/6 at 7.32 Å", "energy_meV_per_magnetic_atom": -28}, {"order": "spins opposed in 2/3 of the U–U pairs at 3.79 Å, all at 4.04 Å, none at 5.36 Å and 2/3 at 7.32 Å", "energy_meV_per_magnetic_atom": -18.9}, {"order": "parallel spins", "energy_meV_per_magnetic_atom": 0}]}, "structure": {"cell": {"a": 7.34, "c": 4.022}, "sites": [["U", "3f", 0.4183, 0, 0], ["Ru", "1a", 0, 0, 0], ["Ru", "2d", "1/3", "2/3", 0.5], ["Sn", "3g", 0.7489, 0, 0.5]], "relaxed_in": "r²SCAN", "starting_structure": "a calculated one from the Materials Project"}, "measured": ["The measured magnetic order is ferromagnetic (quoted by Tran et al., Physical Review B, 2003).", "A real order can be non-collinear, or repeat over a longer distance than any of the few arrangements that are calculated."], "ground_state": {"method": "r²SCAN", "program": "dft", "energy_above_hull_meV_per_atom": 0}, "notes_on_the_results": {"notes": ["By their coarse meshes of k-points, the list's energies can be several meV off.", "Spins are opposed in 2/3 of the U–U pairs at 3.81 Å and in all at 4.02 Å.", "This is the lowest state found from ten collinear starts. The list's distances and energies, per U, are from rougher runs with fewer k-points, on the structure relaxed from parallel spins. With the two compared states relaxed and with the full k-points, this state lies 39 meV per U below parallel spins. The list leaves out further states, from +17.0 up.", "In its magnetic order, a distortion strains the crystal by up to 0.8% and shifts atoms by up to 0.04 Å, which is averaged out in the structure that is given."]}}